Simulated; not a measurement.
{"formula": "SrCa3Te4", "space_group": "Cmmm", "property": "point defect", "of": {"defect": "Sr on Ca's site", "site": ["Ca", "4f", 0.25, 0.25, 0.5]}, "method": {"name": "HSE06 supercell at one k-point, with the atoms held where r²SCAN+rVV10 left them after a search in PBEsol, and corrected for its size", "program": "VASP 6.6.1, with our DFT code for the band gap and the permittivities, and pydefect 0.10.1 for the correction"}, "notes": ["An electron that might trap itself beside it wasn't sought. Only the nearest neighbours are listed, so longer bonds may be left out.", "The remaining notes are on the crystal's structure and ground state.", "The gap in r²SCAN+rVV10 is typically 20 to 30% too narrow, by our tests.", "With spin–orbit coupling a gap in r²SCAN+rVV10 is usually too narrow, so it needn't be nearer the real one than the gap without."], "structure": {"cell": {"a": 9.095, "b": 12.858, "c": 4.545}, "sites": [["Sr", "2a", 0, 0, 0], ["Ca", "2b", 0.5, 0, 0], ["Ca", "4f", 0.25, 0.25, 0.5], ["Te", "4h", 0.2586, 0, 0.5], ["Te", "4i", 0, 0.2543, 0]], "relaxed_in": "r²SCAN+rVV10", "starting_structure": "a calculated one from the Alexandria database"}, "values": {"host_band_gap_eV": 2.31, "stable_charges": [0], "transition_levels": []}, "ground_state": {"method": "r²SCAN+rVV10", "program": "our DFT code", "energy_above_hull_meV_per_atom": 9, "magnetic_order": "none"}, "notes_on_the_results": {"notes": ["Charges from +2 to −2 were calculated, in a supercell of 48 atoms whose images lie 12.0 Å apart. There, at one mean-value k-point, away from Γ, VASP relaxed 15 defect structures with PBEsol, and then, with r²SCAN+rVV10, the best at each charge that the defect held. A relaxation stops, often at its first step in the second functional, once it is predicted to gain under 4 meV more in the first or 8 meV in the second, and that gain is counted. One that runs out of steps may have up to 50 meV left. The size correction (after Kumagai and Oba) uses a static permittivity of 11.2. Of two sites it is on the one that is lowest at a charge of 0, by 0.14 eV in PBEsol. Its other charges were started only there, and on another site its levels may differ.", "VASP then ran HSE06 on one of the defect's structures and on the perfect cell, with the atoms held. Those are the states that were stable in r²SCAN or might become so, and the hybrid hasn't tested any other charge. The valence-band top is the perfect cell's highest level, moved by r²SCAN's step from its k-point to the true top, and the gap of 2.3 eV is HSE06's by our DFT code. These values leave out spin–orbit coupling, which narrows the ground state's gap by 0.27 eV.", "The defect is neutral at every Fermi level, with no level found in the gap. No positive state was found to be stable in the gap. No negative state was found to be stable in the gap.", "Counting from the valence-band top, the study from r²SCAN+rVV10's energies, in the same gap, has no level in the gap.", "At a charge of 0, it has 6 Te at 3.28 Å, where Ca had 6 Te at 3.22 Å."], "on_the_method": {"known_error": "This sort of defect wasn't checked systematically, but donors' levels deeper than 0.1 eV were 0.3 eV from measured ones on average, and anion vacancies' 0.5 eV."}}, "run_times": {"this_property": ["Our DFT code, r²SCAN single point, 2 runs (8 atoms): 9 s (32 k-points) and 18 s (128 k-points) on 4 vCPUs (AMD EPYC).", "Our DFT code, r²SCAN single point with band energies, 2 runs (8 atoms, 32 k-points): 10 s (bands at 15 k-points) and 16 s (bands at 63 k-points) on 4 vCPUs (AMD EPYC).", "Our DFT code, HSE06 single point with band energies (8 atoms, 45 k-points, bands at 1 k-point): 47 s on 16 vCPUs (Intel Xeon).", "Our DFT code, r²SCAN single point with band energies (8 atoms, 105 k-points, bands at 4 k-points): 10 s on 4 vCPUs (Intel Xeon).", "Our DFT code, r²SCAN DFPT Γ-point phonons, permittivity and Born charges with their ground state (8 atoms, 54 k-points, further k-points of its own for the field's response): 1.9 min on 16 vCPUs (Intel Xeon).", "pydefect, finite-size charge corrections, 14 runs: 2 to 3 s each on 4 vCPUs, summing to 30 s.", "Its runs, timed or not, include those on the perfect crystal, and the semilocal search for the defect's structures."]}}